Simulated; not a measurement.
{"step": "cyclo[CH(SiH3)CHCHCHCH]* → cyclo[CH(SiH2)CHCHCHCH]* + H*", "face": "tetragonal MoSi₂(112)", "about": "Part of a network of reactions for the thermal atomic layer deposition of MoSi2 on itself. The slab was cut from the crystal at rev-vdW-DF2's lattice (a = 3.215, c = 7.867 Å), and is 8.3 Å thick, with its lowest 57% of atoms held and Si outermost. In rev-vdW-DF2 it had the lowest surface energy of 19 endings of 9 low-index faces that aren't polar, each in its smallest cell, at chemical potentials midway between those of the film's equilibria with its two neighbouring solids. In rev-vdW-DF2's tests of this slab with Cl, CO and an adatom, a finer k-mesh than the energies' moved an energy of adsorption by up to 0.02 eV (1.8%), a wider cell (where the site was the same) by 0.03 eV (2.3%), and more held layers by 0.09 eV (7.4%), where the percentages are of those energies' mean size. Its outer atoms shift off their symmetric places, in patterns that lie within 0.02 eV a cell of one another. The film is taken to be this form of the crystal, though it may grow in another, or be amorphous.", "method": "Plane-wave PAW DFT in our DFT code. rev-vdW-DF2 made the structures and vibrations, from starts that learned potentials proposed, and r²SCAN+rVV10, optB88-vdW and RPBE are single points on those structures. optB88-vdW is close kin to rev-vdW-DF2, so their agreement shows little, and RPBE has no dispersion, so it binds large fragments too weakly. A star marks what is adsorbed. Each fragment is alone in its cell on a clean face, where a film that grows is crowded and rough. Energies are electronic, with no zero-point energy unless they say so. The slab is Mo24Si60, with its lowest 48 atoms held, in a cell of 1.24 nm² by 27.5 Å, with a dipole correction. Its k-mesh is 2×2 shifted for structures and 3×3 for energies, which are extrapolated from a Gaussian smearing of 0.2 eV. Each energy had a search for lower electronic states. rev-vdW-DF2's also tested for a magnet, and the other methods have spin only where it found one. Wavenumbers are with the slab held still, so by the reduced mass the stretch of a bond to one of its atoms is too low, by up to about half where that atom is much the lighter. Reactants and products are each at their lowest found, and apart, from runs that aren't among those timed here. For a metal complex that any cycle doses, a whole silane, H2, O2, O3 and N2O, that is only among the forms in which it lands from the gas. Free molecules and solids were relaxed in rev-vdW-DF2 too, in cells and meshes of their own, and each method has one cutoff for them and the slab. Atoms count as bonded within 1.22 times the sum of their covalent radii plus 0.1 Å, and hollows of different stacking aren't told apart.", "search": "The learned potential PET-MAD began 18 scans and 40 guesses with the bonds half made, and refined the lowest, which it also tried at 24 other places. Another learned potential climbed from 32 copies of the lowest tops. DFT tried 2 of the lowest paths, and a lower one may exist. Moves between sites and conformers are taken to be faster than the step. One calculator jumped between all these structures, which is the likely cause of any warning on its trajectory's energy.", "known_errors": ["Against 15 barriers of small molecules on Ru, Rh, Ir and NiAl, derived from measurements (three are those of functionals that match molecular beams, one of them RPBE), the mean absolute error was 0.41 eV (46% of the mean size) in rev-vdW-DF2, 0.50 (55%) in r²SCAN+rVV10, 0.35 (39%) in optB88-vdW and 0.16 (18%) in RPBE. On average rev-vdW-DF2 put the 7 from the gas 0.56 eV (77%) too low, the 5 splittings on the surface 0.29 eV (31%) too low and the 3 recombinations 0.28 eV (22%) too high. In rev-vdW-DF2, 29 differences between them of over 0.2 eV (0.87 on average) were 58% off, and 86% had the right sign. So rev-vdW-DF2 missed our pass mark (0.2 eV and 25%, with differences under 50% off and 85% right in sign). RPBE met it. Trends between faces are barely tested. No measured case had a halogen, a precursor or a large ligand, or was on Mo or a silicide.", "A random 162 steps were searched again on PET-MAD alone, about three times as hard and from another seed. In rev-vdW-DF2 its top was over 0.1 eV lower (about 14% of a typical barrier) in 24, and that much higher in 11. Only 10 of the lower ones were converged saddles that lead to the products, and those were at most 0.5 eV lower.", "As a test of the program alone, VASP made r²SCAN+rVV10 single points on the same structures for 1099 steps of smaller fragments without spin. Its barriers differed from our DFT code's by a mean 0.004 eV (0.6% of their mean size), and by at most 0.03."], "outcome": "The top is a saddle that was converged on DFT's forces, with a negative curvature along its mode. DFT relaxations from its two sides gave the structures before and after it. Those could stop at 0.05 eV/Å, so either may be a shelf and no true minimum.", "top_above_the_reactants_eV": {"rev-vdW-DF2": 1.12, "r²SCAN+rVV10": 1.17, "optB88-vdW": 1.16, "RPBE": 1.42, "range": "0.30 eV, 25% of their mean size (0.05 eV without RPBE)"}, "top_above_the_free_molecule_eV": {"rev-vdW-DF2": -0.59, "r²SCAN+rVV10": -0.63, "optB88-vdW": -0.58, "RPBE": 0.81, "range": "1.44 eV, 221% of their mean size (0.05 eV without RPBE)", "signs": "differ, but only by RPBE's"}, "reaction_energy_eV": {"rev-vdW-DF2": -0.79, "r²SCAN+rVV10": -0.92, "optB88-vdW": -0.67, "RPBE": -0.45, "range": "0.47 eV, 66% of their mean size (0.25 eV without RPBE)", "signs": "agree"}, "rates": {"about": "By transition-state theory, at kT/h over the highest in free energy of the top and the two sides, with no tunnelling, diffusion or count of equivalent paths. Where two fragments meet, a constant is per site, and is to be multiplied by both coverages. The adsorbate's atoms vibrate harmonically on a rigid slab, with imaginary modes and those under 50 cm⁻¹ raised to that, which understates the entropy of what is loosely bound.", "°C": [200, 300, 400], "forward": {"rev-vdW-DF2_zero_point_change_to_the_top_eV": -0.03, "rev-vdW-DF2_prefactor_over_the_top_at_300_°C_per_s": "4.6e+11", "log10_rate_constant_per_s": {"rev-vdW-DF2": [0.1, 2.1, 3.5], "r²SCAN+rVV10": [-0.4, 1.7, 3.1], "optB88-vdW": [-0.4, 1.7, 3.2], "RPBE": [-3.1, -0.6, 1.2], "range": [3.2, 2.7, 2.3], "range_without_RPBE": [0.5, 0.4, 0.4]}}, "backward": {"rev-vdW-DF2_zero_point_change_to_the_top_eV": 0.01, "rev-vdW-DF2_prefactor_over_the_top_at_300_°C_per_s": "2.9e+13", "log10_rate_constant_per_s": {"rev-vdW-DF2": [-6.9, -3.3, -0.8], "r²SCAN+rVV10": [-8.9, -4.9, -2.2], "optB88-vdW": [-6.2, -2.7, -0.3], "RPBE": [-6.6, -3.0, -0.5], "range": [2.7, 2.2, 1.9], "range_without_RPBE": [2.7, 2.2, 1.9]}}, "from_the_gas": {"about": "Of an ideal gas that is trapped at every collision, and then either leaves or takes this step, on 15 sites a nm².", "collisions_per_site_and_s_at_10_Pa": [8200.0, 7500.0, 6900.0], "log10_chance_per_collision": {"rev-vdW-DF2": [-0.9, -1.9, -2.5], "r²SCAN+rVV10": [-0.5, -1.5, -2.2], "optB88-vdW": [-0.9, -1.9, -2.6], "RPBE": [-15.7, -14.2, -13.0], "range": [15.2, 12.7, 10.8], "range_without_RPBE": [0.4, 0.4, 0.4]}}}, "in_rev-vdW-DF2": {"apart": {"cyclo[CH(SiH3)CHCHCHCH]*": "C to 1 Si (×2)", "H*": "H to 1 Si", "cyclo[CH(SiH2)CHCHCHCH]*": "Si to 1 Mo and 2 Si; C to 1 Si (×4)"}, "along_the_path": {"before": {"eV_against_the_top_on_the_structures_mesh": -0.6, "parting_Si1–H3_Å": 1.5, "bonded": "C to 1 Si (×2)"}, "top": {"eV_against_the_top_on_the_structures_mesh": 0.0, "parting_Si1–H3_Å": 1.54, "bonded": "H to 1 Mo; C to 1 Si (×2)"}, "after": {"eV_against_the_top_on_the_structures_mesh": -0.5, "parting_Si1–H3_Å": 2.75, "bonded": "Si to 1 Mo and 1 Si; H to 1 Mo and 1 Si; C to 1 Si (×2)"}}, "at_the_top": {"bonds_to_the_slab_Å": {"H3–Mo(s)": [2.15], "C7–Si(s)": [1.98], "C13–Si(s)": [2.0]}, "own_bonds_Å": {"Si1–H2": 1.49, "Si1–H3": 1.54, "Si1–H4": 1.5, "Si1–C5": 1.9, "C5–C7": 1.56, "C7–C9": 1.5, "C9–C11": 1.35, "C5–C13": 1.57, "C11–C13": 1.5}, "bader_charge_e": -1.13, "bader_charges_e": {"Si1": 2.56, "C5": -0.67, "C7": -0.56, "C9": -0.06, "C11": -0.06, "C13": -0.52}, "work_function_eV": {"clean": 4.58, "with_it": 4.08}, "d_band_centre_of_the_bonded_atoms_when_clean_eV": -0.28, "largest_move_of_a_slab_atom_Å": 0.67, "wavenumbers_cm-1": "104i 118 128 136 221 244 301 360 363 408 559 595 609 675 725 742 768 782 885 904 907 922 954 957 990 1032 1046 1087 1133 1157 1213 1223 1301 1552 1701 2092 2161 2849 2938 2946 3091 3112", "structure_Å": "Si1 0.00 0.00 2.05; H2 -0.10 -1.43 1.64; H3 -0.72 0.97 1.09; H4 -0.84 0.19 3.29; C5 1.69 0.78 2.44; H6 1.67 0.75 3.55; C7 1.61 2.29 2.07; H8 0.87 2.84 2.69; C9 3.03 2.72 2.31; H10 3.32 3.77 2.40; C11 3.87 1.67 2.35; H12 4.95 1.74 2.48; C13 3.16 0.37 2.10; H14 3.51 -0.45 2.76; Mo(s) -0.89 1.10 -1.05; Si(s) 1.14 2.60 0.17; Si(s) 3.68 -0.13 0.23"}}, "notes": ["cyclo[CH(SiH3)CHCHCHCH]* is taken as it lands from the gas, with no full bond from its Si to the slab. A form with one may be much lower, and may be the one in which it lands on another face."], "doubts": ["Some of these results are doubtful; see the notes after them."], "notes_on_the_results": {"doubts": ["cyclo[CH(SiH2)CHCHCHCH]* moves an atom of the slab by 0.96 Å, so it doesn't simply lie on the face as that was cut."]}, "run_times": ["a search for a fragment's poses with the learned potential PET-MAD (98 atoms): 986 s on 16 vCPUs (AMD EPYC).", "a search for a step's saddles with the learned potential PET-MAD (98 atoms): 1,433 s on 16 vCPUs (Intel Xeon).", "rev-vdW-DF2 search for a saddle and its ends in our DFT code, with the learned potential PET-MAD choosing the steps, 2 runs (98 atoms): 504 to 1,586 s each on 16 vCPUs (AMD EPYC, Intel Xeon).", "rev-vdW-DF2 relaxation of a slab in our DFT code (84 atoms): 23 s on 16 vCPUs (AMD EPYC).", "rev-vdW-DF2 single point on a slab in our DFT code, with a search for lower electronic states, 3 runs (84 to 98 atoms): 18 to 517 s each on 16 vCPUs (AMD EPYC, Intel Xeon).", "r²SCAN+rVV10 single point on a slab in our DFT code, with a search for lower electronic states, 2 runs (84 to 98 atoms): 123 to 292 s each on 16 vCPUs (AMD EPYC, Intel Xeon).", "optB88-vdW single point on a slab in our DFT code, with a search for lower electronic states, 2 runs (84 to 98 atoms): 34 to 178 s each on 16 vCPUs (AMD EPYC, Intel Xeon).", "RPBE single point on a slab in our DFT code, with a search for lower electronic states, 2 runs (84 to 98 atoms): 23 to 53 s each on 16 vCPUs (AMD EPYC).", "searches for saddles and their ends with a learned potential, and not DFT (98 atoms): 32 s on one shared H100.", "rev-vdW-DF2 force constants of an adsorbate by finite differences in our DFT code, 3 runs (98 atoms): 315 to 727 s each on 16 vCPUs (AMD EPYC, Intel Xeon)."]}